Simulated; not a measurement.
{"formula": "Ti3Nb2In2", "space_group": "C2/m", "property": "a calculation that gave no result", "of": {"calculation": "magnetocrystalline anisotropy", "settings": {"functional": "r2SCAN", "self-consistent": false}}, "method": {"name": "magnetocrystalline anisotropy, for the crystal as relaxed in r²SCAN", "program": "dft"}, "notes": ["The remaining notes are on the crystal's structure and ground state.", "r²SCAN can give a metal moments that are too large, or that the real one lacks, and can choose the wrong order."], "structure": {"cell": {"a": 10.157, "b": 3.645, "c": 7.064, "beta": 97.47}, "sites": [["Ti", "2a", 0, 0, 0], ["Ti", "4i", 0.151, 0, 0.4204], ["Nb", "4i", 0.2899, 0, 0.8645], ["In", "4i", 0.4268, 0, 0.2857]], "relaxed_in": "r²SCAN", "starting_structure": "a calculated one from the Alexandria database"}, "ground_state": {"method": "r²SCAN", "program": "dft", "energy_above_hull_meV_per_atom": 51, "magnetic_order": "ferromagnetic"}, "notes_on_the_results": {"notes": ["The anisotropy is not settled, since the spins' response to spin–orbit coupling could not be solved."]}, "run_times": {"this_calculation": ["r²SCAN single point with force-theorem magnetic anisotropy, stopped by an error (7 atoms, 300 k-points, spin-polarised): 21 s on 16 vCPUs (AMD EPYC)."]}}